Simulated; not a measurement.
{"molecule": "CoMe2", "what": "The cross section and rate for the ionisation of dimethylcobalt by electrons, with its polarisability, in the gas", "formula": "C2H6Co", "ligands": {"Me": "methyl"}, "about": "Each species is calculated as one molecule in vacuum, in its lowest form found. Molecules are chosen to fill series, and some have never been made.", "series": ["The ions of MMe2, in the gas", "The ions of CoX2, in the gas"], "method": {"structure": "The lowest form found of the neutral, a quartet, from starts that the learned potential OrbMol-v2 proposed. It was relaxed in ωB97X-D3(BJ), in PySCF.", "cross_section": "The binary-encounter-Bethe (BEB) model of Kim and Rudd (Phys. Rev. A 50, 3954), a formula with no fitted constant, on the binding and kinetic energies of Hartree–Fock orbitals from PySCF 2.15.1. Those are in def2-TZVP. The level with the largest share (98%) of the orbital that ωB97X-D3(BJ)'s ion lacks is moved to ωB97M-V's vertical ionisation energy, as is any that lies above that, and the others keep Hartree–Fock's energies, which are often too deep. The rates depend strongly on those levels, so they're rougher than the peak. It's the total over all the ions that a collision gives, but leaves out excitation followed by autoionisation. Orbitals of like energies are listed together. Atoms beyond Ne have that basis uncontracted, and SBKJC core potentials, after Huo and Kim (Chem. Phys. Lett. 319, 576). Ionisation from those cores is left out.", "on_G₀W₀'s_levels": "The same sum, on ωB97X-D3(BJ)'s orbitals in that basis, with their binding energies from PySCF's G₀W₀ (density-fitted, by analytic continuation), and with no level moved. Each estimates a band of the photoelectron spectrum, without spin–orbit coupling, though beyond about 20 eV a real band often breaks up into satellites. Levels that DFT puts deeper than 40 eV only keep DFT's energies, and are marked so. A level's make-up is Löwdin's, in the free atoms' orbitals. Each spin has levels of its own, which only roughly stand for the ion's multiplets.", "dipole_and_polarisability": "ωB97M-V without its VV10 term, in PySCF, with all electrons in x2c-TZVPPall and diffuse functions. The polarisability is the electronic part alone, from the dipole in small static fields."}, "checks_against_measurements": ["On 1 measured peak cross section of a transition metal's compound, BEB on Hartree–Fock's levels is off by 0.30 Å² (2.0%), but that is too few to judge. BEB on G₀W₀'s levels is off by 9.7%.", "The rates, and the cross sections away from the peak, aren't checked.", "On 23 measured first photoelectron bands of transition metals' compounds (mostly closed shells), G₀W₀ is off by a mean of 0.25 eV (2.6%) and at most 0.7 eV, which passes the limit of 5% that was set beforehand. Their deeper levels aren't checked.", "On 16 measured polarisabilities (of hydrides, halides, three metallocenes and OsO4), ωB97M-V is off by a mean of 0.31 Å³ (3.6%), which passes the limit of 6% that was set beforehand, as do its trends. It had no case like this one, so this counts as unchecked."], "doubts": ["Some of these results are doubtful; see the notes after them."], "vertical_ionisation_energy_eV": {"ωB97M-V": 8.8, "PBE0-D3(BJ)": 8.5, "r²SCAN-D4": 8.4, "B2GP-PLYP-D3(BJ)": 8.65, "CCSD(T)": 8.72}, "Hartree–Fock_orbitals_[binding_eV,kinetic_eV,electrons]": [[9.0, 33.1, 1, "moved to the ionisation energy"], [9.8, 33.9, 1], [11.0, 30.4, 1], [11.5, 34.2, 1], [13.3, 89.3, 1], [13.8, 31.7, 1], [13.8, 41.1, 2], [14.0, 25.6, 4], [15.2, 186.8, 1], [15.5, 148.1, 1], [18.0, 212.1, 2], [18.8, 204.1, 1], [19.4, 218.7, 2], [24.2, 34.6, 4], [77.1, 114.1, 3], [86.9, 116.3, 3], [121.1, 60.2, 1], [129.4, 61.0, 1], [303.9, 435.9, 4]], "BEB_cross_section_Å²": {"10 eV": 0.117, "12 eV": 0.508, "15 eV": 1.48, "20 eV": 3.6, "30 eV": 6.5, "50 eV": 8.88, "70 eV": 9.4, "100 eV": 9.22, "200 eV": 7.55, "500 eV": 4.65, "1000 eV": 2.9}, "its_peak": {"eV": 75, "Å²": 9.42}, "BEB_rate_coefficient_for_Maxwellian_electrons_m³_per_s": {"kT = 2 eV": {"value": 2.8e-16, "with_the_methods'_highest_and_lowest_ionisation_energies": [2.8e-16, 3.2e-16]}, "kT = 3 eV": {"value": 2.1e-15, "with_the_methods'_highest_and_lowest_ionisation_energies": [2.1e-15, 2.3e-15]}, "kT = 5 eV": {"value": 1.3e-14, "with_the_methods'_highest_and_lowest_ionisation_energies": [1.3e-14, 1.4e-14]}, "kT = 10 eV": {"value": 6.6e-14, "with_the_methods'_highest_and_lowest_ionisation_energies": [6.6e-14, 6.8e-14]}}, "on_G₀W₀'s_levels": {"G₀W₀_levels_[binding_eV,kinetic_eV,electrons,make-up]": [[8.8, 40.7, 1, "85% C 2p"], [9.2, 52.1, 1, "76% C 2p"], [10.0, 184.0, 1, "82% Co 3d"], [10.4, 51.0, 1, "51% C 2p, 33% Co 4s"], [10.4, 122.1, 1, "53% Co 3d, 32% C 2p"], [11.0, 127.5, 1, "56% Co 3d, 33% C 2p"], [11.8, 145.6, 1, "57% Co 3d, 22% C 2p"], [12.6, 82.5, 1, "42% C 2p, 30% H 1s"], [12.6, 155.1, 1, "67% Co 3d"], [13.2, 104.5, 1, "41% Co 3d, 35% C 2p"], [13.3, 54.5, 1, "51% C 2p, 33% H 1s"], [13.4, 26.2, 2, "58% C 2p, 38% H 1s"], [13.4, 31.7, 1, "57% C 2p, 36% H 1s"], [13.5, 47.6, 1, "52% C 2p, 31% H 1s"], [13.7, 105.2, 1, "45% Co 3d, 34% C 2p"], [13.7, 162.2, 1, "74% Co 3d"], [13.7, 186.6, 1, "83% Co 3d"], [14.0, 157.5, 1, "71% Co 3d"], [21.4, 34.4, 4, "53% C 2s, 42% H 1s"], [67.9, 113.9, 3, "100% Co 3p", "DFT's"], [72.0, 115.4, 3, "100% Co 3p", "DFT's"], [106.1, 60.0, 1, "99% Co 3s", "DFT's"], [110.0, 60.5, 1, "99% Co 3s", "DFT's"], [278.3, 435.6, 4, "99% C 1s", "DFT's"]], "BEB_cross_section_Å²": {"10 eV": 0.141, "12 eV": 0.587, "15 eV": 1.72, "20 eV": 3.84, "30 eV": 6.84, "50 eV": 9.4, "70 eV": 10.1, "100 eV": 10.1, "200 eV": 8.56, "500 eV": 5.41, "1000 eV": 3.4}, "its_peak": {"eV": 84, "Å²": 10.2}, "BEB_rate_coefficient_for_Maxwellian_electrons_m³_per_s": {"kT = 2 eV": 3.2e-16, "kT = 3 eV": 2.3e-15, "kT = 5 eV": 1.4e-14, "kT = 10 eV": 7.1e-14}, "agreement": "Its first level, at 8.78 eV, is within 1% of ωB97M-V's vertical ionisation energy. Its peak is 8% above that on Hartree–Fock's levels, and its rate at kT = 3 eV is 12% above theirs."}, "in_ωB97M-V": {"dipole_moment_D": 1.18, "mean_polarisability_Å³": 9.03}, "atoms_in_ωB97X-D3(BJ)_Å": "Co 0.000 0.000 0.000; C 0.238 1.815 0.770; H -0.426 1.975 1.630; H 0.011 2.595 0.035; H 1.265 1.971 1.118; C 0.566 -1.322 -1.369; H 0.441 -0.929 -2.384; H -0.024 -2.245 -1.302; H 1.619 -1.600 -1.244", "notes_on_the_results": {"doubts": ["In ωB97M-V, CoMe2⁺ at the neutral's structure is a mixture of spins (⟨S²⟩ is 2.74, against 2.00 for a pure triplet), and no energy is corrected for that.", "The lowest state of CoMe2⁺ at the neutral's structure differs from the neutral's by more than one electron's orbital, so a spectrum's first strong band may be another's."]}, "run_times": ["ωB97X-D3(BJ) relaxations of a neutral species, with its vibrations, and its single points in four functionals and with spin–orbit coupling, and its ions at that structure, its Hartree–Fock orbitals and its dipole in small fields, in PySCF (9 atoms): 932 s on 4 vCPUs (AMD EPYC).", "ωB97X-D3(BJ) single points of a neutral and its cation, with the neutral's Hartree–Fock orbitals and G0W0 levels, in PySCF (9 atoms): 61 s on 4 vCPUs (AMD EPYC)."]}